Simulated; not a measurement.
{"formula": "LaMgPdAg", "space_group": "R3m", "property": "electric field gradients and quadrupole couplings", "method": {"name": "r²SCAN", "program": "our DFT code", "known_error": "In our tests on 74 crystals, 83 quadrupole couplings of various elements lay typically 10% from the measured ones, and within 25% four times in five, though small ones can be far off."}, "notes": ["The gradients are for atoms at rest. Vzz is the tensor's principal value of largest size. A coupling is the size of eQVzz/h, for the isotope's tabulated quadrupole moment Q (Stone, IAEA, INDC(NDS)-0833, 2021).", "The gradient at Pd is what is left of large parts that cancel. In our repeats of gradients over 0.3 × 10²¹ V/m² that passed our other checks, our DFT code's and VASP's sizes differed by over a quarter at 3 of 36 sites of Pd and 12 of 55 of Pt."], "caution": "Some of these results are doubtful; see the notes after them.", "structure": {"cell": {"a": 4.679, "c": 14.553}, "sites": [["La", "3a", 0, 0, 0], ["Mg", "3a", 0, 0, 0.4899], ["Pd", "3a", 0, 0, 0.7907], ["Ag", "3a", 0, 0, 0.2128]], "relaxed_in": "r²SCAN", "starting_structure": "a calculated one from the Alexandria database"}, "values": {"sites": {"La": {"Vzz_1e21_V_per_m2": -6.13, "asymmetry": 0.0, "Vzz_axis": "along c (along its bonds to Ag and Pd)", "isotope": "139La", "quadrupole_coupling_size_MHz": 30.5, "highest_NQR_line_MHz": 6.54}, "Mg": {"Vzz_1e21_V_per_m2": 2.41, "asymmetry": 0.0, "isotope": "25Mg", "quadrupole_coupling_size_MHz": 11.6, "highest_NQR_line_MHz": 3.48}, "Pd": {"Vzz_1e21_V_per_m2": 7.91, "asymmetry": 0.0, "isotope": "105Pd", "quadrupole_coupling_size_MHz": 126, "highest_NQR_line_MHz": 37.9}, "Ag": {"Vzz_1e21_V_per_m2": 8.4, "asymmetry": 0.0}}}, "ground_state": {"method": "r²SCAN", "program": "our DFT code", "energy_above_hull_meV_per_atom": 31, "magnetic_order": "none"}, "notes_on_the_results": {"notes": ["At Mg, Pd and Ag, a coarser mesh of k-points may change the gradient by up to a quarter, or by 0.04 × 10²¹ V/m² where it is small."]}, "run_times": {"this_property": ["Our DFT code, r²SCAN single point with electric field gradients, 2 runs (4 atoms): 20 s (5,488 k-points) and 21 s (12,096 k-points) on 16 vCPUs (AMD EPYC)."]}}